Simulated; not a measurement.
{"formula": "BaNiSn2Ge", "space_group": "I4mm", "property": "Bader charges", "method": {"name": "r²SCAN, with Bader's analysis of the density", "program": "our DFT code", "known_error": "In our tests on over 100 crystals, our DFT code's and VASP's mean charges of an element differed by 0.01 e in the median, and by about 0.3 e at most, in perchlorates, where our DFT code's match a calculation with all the electrons."}, "notes": ["A Bader charge is not an oxidation state: in a salt it's usually smaller, and in an alloy it also counts how the atoms share the space.", "Our own script averages the atoms' charges, and gives any maximum of the density on a bond between two like atoms of a non-metal or metalloid to those atoms.", "Electrons between the atoms, as in an electride, count as an atom's unless the density has a maximum there.", "The values leave out spin–orbit coupling."], "structure": {"cell": {"a": 4.701, "c": 10.723}, "sites": [["Ba", "2a", 0, 0, 0], ["Ni", "2a", 0, 0, 0.3521], ["Sn", "4b", 0, 0.5, 0.2469], ["Ge", "2a", 0, 0, 0.5737]], "relaxed_in": "r²SCAN", "starting_structure": "a calculated one from the Open Quantum Materials Database"}, "values": {"mean_charges_e": {"Ba": 1.21, "Ni": -0.5, "Sn": -0.06, "Ge": -0.58}, "mean_basin_volumes_Å3": {"Ba": 25.5, "Ni": 17.3, "Sn": 25.5, "Ge": 24.7}}, "ground_state": {"method": "r²SCAN", "program": "our DFT code", "energy_above_hull_meV_per_atom": 48, "magnetic_order": "none"}, "run_times": {"this_property": ["Our DFT code, r²SCAN single point with Bader charges (5 atoms, 864 k-points): 27 s on 4 vCPUs (AMD EPYC)."]}}